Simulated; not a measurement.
{"formula": "VCl2", "space_group": "P-3m1", "property": "effective masses", "method": {"name": "r²SCAN+U+rVV10 without spin–orbit coupling or phonons, as the bare bands' conductivity masses, averaged over each edge's carriers at 300 K", "program": "The DFT code and BoltzTraP2 26.3.1"}, "notes": ["A carrier's mass is the harmonic mean over directions.", "The distance to the next band is the least at one k-point, among the states within 0.1 eV of the edge.", "The masses are averaged over magnetic domains.", "The moments are held in their order, which a real crystal may have lost at 300 K. Another order, even of nearly the same energy, can halve or double a heavy mass.", "The magnetic cell is 4 times as large as the crystal's primitive cell. That folds the bands, so the next band can be the same one, brought from another wavevector.", "These masses can depend strongly on the U, and with the same U two codes differed by a quarter in one of our tests. Real carriers in such a crystal may hop as small polarons, which are left out.", "The remaining notes are on the crystal's structure and ground state.", "In our tests on five chlorides and bromides, the gap in r²SCAN with a U was up to 1.5 eV too narrow.", "r²SCAN+U+rVV10 can choose the wrong magnetic order, or give one to a crystal that really has none."], "caution": "Some of these results are doubtful; see the notes after them.", "values": {"electron_mass_mₑ": 6.2, "electron_masses_by_direction_mₑ": {"in the ab plane": 4.8, "along c": 14}, "electron_density_of_states_mass_mₑ": 14, "effective_density_of_conduction_states_at_300_K_per_cm3": 1.3e+21, "distance_to_the_next_conduction_band_of_its_spin_eV": 0.0, "hole_mass_mₑ": 12, "hole_masses_by_direction_mₑ": {"in the ab plane": 9.0, "along c": 48}, "hole_density_of_states_mass_mₑ": 17, "effective_density_of_valence_states_at_300_K_per_cm3": 1.8e+21, "distance_to_the_next_valence_band_of_its_spin_eV": 0.0}, "structure": {"cell": {"a": 3.585, "c": 5.802}, "sites": [["V", "1a", 0, 0, 0], ["Cl", "2d", "1/3", "2/3", 0.2395]], "relaxed_in": "r²SCAN+U+rVV10 (U = 1 eV on V)", "starting_structure": "a calculated one from the Materials Project"}, "ground_state": {"method": "r²SCAN+U+rVV10", "program": "dft", "energy_above_hull_meV_per_atom": 0, "magnetic_order": "antiferromagnetic"}, "notes_on_the_results": {"notes": ["The remaining notes are on the crystal's structure and ground state.", "A non-collinear magnetic order, of which none was calculated, is likely to be lower.", "In its magnetic order, a distortion strains the crystal by up to 0.7% and shifts atoms by up to 0.03 Å, which is averaged out in the structure that is given."], "on_the_method": {"known_error": "We have no test on magnets or on bands as narrow as its electrons' and holes', whose masses depend strongly on the functional and the U, and whose real carriers often hop as small polarons."}}, "run_times": {"this_property": ["r²SCAN+U+rVV10 single point with band energies, 7 runs (12 atoms, 288 k-points, spin-polarised): from 8 s (bands at 2 k-points) to 40 s (bands at 320 k-points) on 16 vCPUs (AMD EPYC), summing to 2.6 min.", "BoltzTraP2, band interpolation and Boltzmann transport (12 atoms, 20 bands, 597 irreducible k-points): 51 s on 4 vCPUs (AMD EPYC).", "Together these used 45 vCPU-minutes."]}}